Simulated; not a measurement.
{"formula": "Mn4FeCo3", "space_group": "Immm", "property": "altermagnetism and spin splitting", "method": {"name": "r²SCAN", "program": "dft", "known_error": "Its classing of a given order agreed with a second analysis for all 137 antiferromagnets in our tests, so it is as sure as the calculated order and structure."}, "notes": ["These values belong to the calculated collinear order, which may well not be the real one, and another order would have others.", "The remaining notes are on the crystal's structure and ground state.", "r²SCAN puts the magnetic metals Cr, Fe and Co too low in energy beside many of their compounds, so one that has been made can seem unstable, most of all where that element is among its competing phases.", "r²SCAN can give a metal moments that are too large, or that the real one lacks, and can choose the wrong order.", "r²SCAN's large moments on Mn made several metals' volumes over 5% too large in our tests."], "values": {"is_altermagnet": false, "largest_spin_moment_within_a_sphere_μB": 3.27}, "structure": {"cell": {"a": 2.934, "b": 4.081, "c": 16.163}, "sites": [["Mn", "4i", 0, 0, 0.2507], ["Mn", "4j", 0.5, 0, 0.3781], ["Fe", "2a", 0, 0, 0], ["Co", "2c", 0.5, 0.5, 0], ["Co", "4j", 0.5, 0, 0.1234]], "relaxed_in": "r²SCAN", "starting_structure": "a calculated one from the Alexandria database"}, "ground_state": {"method": "r²SCAN", "program": "dft", "energy_above_hull_meV_per_atom": 58, "magnetic_order": "antiferromagnetic"}, "notes_on_the_results": {"notes": ["In the calculated order, spins are parallel out to 2.48 Å, and opposed in all of the Mn1–Mn1 pairs at 2.51 Å and in none of the Co2–Mn1 pairs at 2.53 Å. An element's sites are numbered as they come in the structure. The real crystal's pattern can be another.", "It isn't an altermagnet, since a translation takes one spin's atoms to the other's, which makes the two spins' bands the same at every k-point. None of the orders that were searched is one.", "The remaining notes are on the crystal's structure and ground state.", "The crystal's relaxation began in space group C2/m with 8 atoms in the primitive cell, and ended within 0.03 Å of the higher symmetry of space group Immm."]}}